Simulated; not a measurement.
{"formula": "CuMo2O7", "space_group": "P2/c", "property": "refractive index and optical absorption", "method": {"name": "r²SCAN by independent particles, moved to HSE06's gap, without excitons, local fields, phonons or spin–orbit coupling", "program": "dft", "known_error": "We have no test on magnets, and in our tests on 54 other crystals with direct gaps over 1.2 eV, it missed the refractive index measured below the gap by 3% on average."}, "notes": ["The onsets share the error of HSE06's gap. In our tests on nine magnetic oxides of copper, HSE06's gap was always wider than the measured one, by 1.4 eV on average.", "Coordinates of k are in the reciprocal axes of the conventional cell.", "The remaining notes are on the crystal's structure and ground state.", "r²SCAN can choose the wrong magnetic order, or give one to a crystal that really has none."], "caution": "Some of these results are doubtful; see the notes after them.", "values": {"refractive_index_at_long_wavelengths": 2.0, "electronic_permittivity": 3.99, "refractive_index_at_589_nm": 2.05, "refractive_index_at_589_nm_by_polarisation": {"along a": 1.92, "along b": 2.09, "along c": 2.15}, "birefringence_at_long_wavelengths": 0.198, "birefringence_at_589_nm": 0.228, "abbe_number": 24, "onset_of_direct_absorption_at_1_per_μm_eV": 3.7, "onset_above_band_gap_eV": 0.15, "onset_of_direct_absorption_at_10_per_μm_eV": 3.89, "direct_absorption_at_589_nm_per_μm": 0, "efficiency_of_an_ideal_solar_cell_0.5_μm_thick_by_direct_absorption_percent": 0.7}, "structure": {"cell": {"a": 10.987, "b": 7.843, "c": 10.592, "beta": 91.21}, "sites": [["Cu", "2e", 0, 0.0476, 0.25], ["Cu", "4g", 0.3641, 0.4389, 0.9291], ["Mo", "4g", 0.0103, 0.2978, 0.5315], ["Mo", "4g", 0.3299, 0.2509, 0.6411], ["Mo", "4g", 0.3431, 0.2042, 0.2082], ["O", "2f", 0.5, 0.1189, 0.25], ["O", "4g", 0.0041, 0.2226, 0.1224], ["O", "4g", 0.0335, 0.1269, 0.874], ["O", "4g", 0.0944, 0.4615, 0.9389], ["O", "4g", 0.1707, 0.308, 0.6065], ["O", "4g", 0.2204, 0.089, 0.2591], ["O", "4g", 0.3154, 0.284, 0.0551], ["O", "4g", 0.3475, 0.3885, 0.3041], ["O", "4g", 0.3633, 0.2616, 0.8034], ["O", "4g", 0.3644, 0.051, 0.5857], ["O", "4g", 0.4185, 0.3999, 0.5574]], "relaxed_in": "r²SCAN", "starting_structure": "a calculated one from the Alexandria database"}, "ground_state": {"method": "r²SCAN", "program": "dft", "energy_above_hull_meV_per_atom": 54, "magnetic_order": "antiferromagnetic"}, "notes_on_the_results": {"notes": ["Every transition is moved up by 2.22 eV, which makes the least direct gap 3.58 eV, as in HSE06. The band gap in HSE06 is 3.55 eV, and without phonons nothing is absorbed between the two.", "The transition across r²SCAN's least direct gap, at the zone-boundary point k = (0.5, 0, −0.5), is weak: its Kane energy 2|p|²/m is 0.01 eV, as a mean over polarisations. The first transition at that point whose mean Kane energy is 1 eV or more lies 2.78 eV higher.", "Some polarisation reaches 1 per μm at 3.60 eV, and at 3.77 eV all of them do, a spread of 0.17 eV. The first polarisation lies at 13° from c and the last along b, 90° apart.", "Up to 11 eV, the mean ε₂, smoothed by 0.1 eV, has peaks of 1.1 at 4.1 eV, 5.5 at 6.6 eV and 5.7 at 7.3 eV.", "The shift exceeds the gap that it corrects, so the strength of the absorption near the edge is uncertain. Where that absorption is strong, the index is uncertain too, even at long wavelengths. In a magnet one shift for all transitions is crude, and those within an ion's own shell, which colour many such crystals, are missing.", "The remaining notes are on the crystal's structure and ground state.", "Without a U, the gap in r²SCAN of a compound with moments on an open d shell can be several times too narrow."]}, "run_times": {"this_property": ["HSE06 single point with band energies (60 atoms, 8 k-points, bands at 2 k-points, spin-polarised): 2.0 min on 32 vCPUs (AMD EPYC).", "r²SCAN single point with independent-particle optics (60 atoms, 48 k-points, 24-point k-mesh for the optics, 516 bands, k·p interpolation between the k-points, spin-polarised): 7.5 min on 16 vCPUs (AMD EPYC).", "r²SCAN single point with independent-particle optics (60 atoms, 48 k-points, 1 k-point for the optics, 138 empty bands, spin-polarised): 10 min on 16 vCPUs (AMD EPYC).", "Together these used 5.8 vCPU-hours."]}}